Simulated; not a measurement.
{"formula": "MnGa2S4", "space_group": "C2/c", "property": "phonon spectrum", "method": {"name": "harmonic phonons by finite displacements in r²SCAN", "program": "The DFT code for the forces and phonopy 4.13 for the interpolation, with our own scripts for the force constants and sums", "known_error": "In our tests of r²SCAN on magnetic insulators, mostly with a U, the highest optical frequency at Γ, without any longitudinal shift, was typically 1% from the measured one and at worst 35% (17 crystals), and the entropy, which lacks the spins' part, up to 22% too low (4)."}, "notes": ["The force constants are from frozen waves at 6 distinct wavevectors, on a superlattice that is at least 12 Å across.", "The LO–TO splitting is from Born charges and ε∞ found by perturbation theory with PBEsol+U, on the crystal as relaxed in PBEsol+U, with a U of 3.9 eV on Mn, so the longitudinal modes and the highest frequency are less sure than the rest.", "The sums over the modes are given whether or not the crystal survives to each temperature, and leave out anharmonicity, thermal expansion and the spins' part.", "An instability between the calculated wavevectors could be missed, as could a weak one to a uniform strain.", "The Debye temperature is that of a Debye spectrum with the same mean frequency, and can lie far from the usual one, which rests on the sound waves.", "The dispersion's lines are in the reciprocal axes of the conventional cell, and run from Γ up to the wave that doubles the primitive cell. A point with * is interpolated, which is least sure for the lowest branches, and can make a real mode imaginary. At ζ = 0 the longitudinal modes have their shift for that direction. Only the lowest and the highest modes are listed, and … stands for the rest.", "Wavevectors q are in the reciprocal axes of the conventional cell. After ≡ comes the shortest equivalent one.", "The remaining notes are on the crystal's structure and ground state.", "A real form can lie above another if it is made at high pressure or temperature. DFT can also misrank two forms, as r²SCAN puts rutile above anatase, and hcp Co above bcc.", "r²SCAN can choose the wrong magnetic order, or give one to a crystal that really has none."], "caution": "The crystal's structure or ground state is in some doubt; see the notes after the results.", "values": {"has_imaginary_modes": false, "highest_frequency_cm-1": 441, "optical_frequencies_at_gamma_cm-1": [56, 61, 62, 65, 69, 69, 75, 76, 77, 77, 80, 82, 84, 85, 87, 88, 89, 90, 92, 96, 99, 101, 101, 104, 104, 108, 110, 110, 111, 114, 118, 119, 120, 122, 127, 129, 131, 133, 135, 139, 141, 145, 148, 150, 151, 155, 155, 156, 157, 164, 168, 170, 172, 173, 178, 190, 193, 197, 199, 202, 205, 206, 206, 220, 222, 222, 225, 227, 232, 233, 234, 240, 246, 248, 261, 271, 272, 272, 275, 282, 283, 286, 288, 293, 296, 297, 302, 304, 306, 310, 311, 316, 319, 322, 327, 330, 331, 331, 336, 337, 341, 344, 346, 348, 351, 353, 353, 358, 365, 366, 368, 369, 372, 379, 382, 385, 387, 391, 393, 400, 401, 415, 438], "frequencies_at_zone_boundary_cm-1": {"q = (1, 0, 0) ≡ (0, 1, 0)": [31, 35, 44, 48, 50, 56, 60, 62, 68, 74, 75, 78, 80, 80, 83, 83, 85, 85, 89, 91, 92, 93, 97, 98, 100, 101, 102, 106, 106, 107, 109, 111, 114, 116, 118, 120, 121, 123, 128, 128, 135, 139, 140, 142, 143, 144, 150, 153, 154, 155, 159, 168, 169, 169, 171, 175, 177, 178, 185, 186, 195, 196, 205, 206, 213, 215, 218, 221, 225, 226, 227, 233, 234, 237, 238, 247, 248, 261, 271, 273, 273, 275, 281, 283, 284, 292, 293, 297, 298, 300, 301, 309, 312, 315, 317, 324, 326, 327, 332, 332, 336, 336, 337, 343, 343, 345, 352, 352, 353, 359, 362, 364, 367, 367, 367, 377, 379, 382, 385, 388, 391, 399, 401, 401, 411, 441], "q = (1/2, 1/2, 0)": [33, 36, 41, 44, 52, 62, 63, 66, 68, 68, 74, 76, 79, 82, 84, 85, 87, 88, 89, 90, 91, 95, 96, 97, 99, 101, 104, 105, 107, 107, 110, 111, 115, 117, 119, 120, 122, 125, 129, 129, 133, 136, 140, 143, 143, 144, 148, 154, 154, 156, 161, 163, 166, 169, 172, 174, 177, 180, 183, 192, 195, 197, 202, 205, 213, 213, 217, 220, 222, 225, 227, 231, 233, 234, 239, 246, 248, 261, 272, 273, 273, 274, 282, 283, 287, 288, 295, 296, 299, 299, 305, 309, 310, 311, 316, 318, 326, 329, 331, 331, 335, 335, 337, 342, 344, 344, 351, 351, 352, 353, 362, 363, 368, 369, 374, 375, 382, 382, 389, 390, 390, 394, 401, 411, 418, 438], "q = (0, 0, 1/2)": [58, 58, 65, 65, 72, 72, 76, 76, 78, 78, 79, 79, 80, 80, 85, 85, 87, 87, 90, 90, 92, 92, 95, 95, 98, 98, 100, 100, 102, 102, 106, 106, 109, 109, 118, 118, 130, 130, 131, 131, 135, 135, 140, 140, 145, 145, 149, 149, 153, 153, 157, 157, 163, 163, 177, 177, 185, 185, 190, 190, 193, 193, 193, 193, 205, 205, 220, 220, 223, 223, 229, 229, 242, 242, 244, 244, 251, 251, 274, 274, 275, 275, 279, 279, 282, 282, 296, 296, 302, 302, 304, 304, 305, 305, 320, 320, 324, 324, 332, 332, 339, 339, 344, 344, 348, 348, 352, 352, 353, 353, 358, 358, 368, 368, 370, 370, 385, 385, 385, 385, 400, 400, 401, 401, 421, 421], "q = (1/2, 1/2, 1/2)": [61, 62, 66, 70, 71, 73, 73, 75, 77, 78, 79, 81, 82, 82, 84, 85, 87, 87, 88, 89, 90, 90, 91, 95, 98, 98, 99, 100, 103, 103, 105, 106, 107, 110, 120, 122, 123, 128, 129, 129, 133, 134, 139, 140, 144, 148, 149, 151, 152, 155, 156, 162, 163, 172, 176, 176, 182, 182, 186, 188, 193, 194, 194, 201, 204, 205, 211, 218, 222, 223, 230, 233, 242, 243, 243, 244, 250, 252, 273, 274, 275, 277, 278, 281, 282, 284, 295, 297, 300, 303, 304, 304, 305, 305, 320, 321, 323, 324, 329, 334, 338, 340, 343, 348, 349, 350, 351, 352, 354, 355, 360, 362, 363, 367, 367, 370, 382, 383, 384, 393, 396, 399, 400, 403, 421, 421], "q = (1, 0, 1/2) ≡ (0, 1, 1/2)": [63, 63, 66, 66, 72, 72, 73, 73, 79, 79, 80, 80, 83, 83, 85, 85, 85, 85, 88, 88, 90, 90, 94, 94, 98, 98, 100, 100, 102, 102, 105, 105, 110, 110, 120, 120, 125, 125, 127, 127, 133, 133, 142, 142, 145, 145, 147, 147, 153, 153, 159, 159, 173, 173, 176, 176, 182, 182, 188, 188, 191, 191, 202, 202, 204, 204, 212, 212, 221, 221, 234, 234, 242, 242, 244, 244, 251, 251, 274, 274, 276, 276, 279, 279, 283, 283, 296, 296, 302, 302, 304, 304, 305, 305, 320, 320, 324, 324, 333, 333, 339, 339, 344, 344, 349, 349, 352, 352, 353, 353, 358, 358, 368, 368, 370, 370, 385, 385, 386, 386, 399, 399, 401, 401, 421, 421]}, "dispersion_cm-1": {"(ζ, 0, 0)": {"ζ = 0": [0, 0, 0, 56, 61, 63, 65, 69, 69, 75, 77, 77, 78, 80, 83, 84, 85, "…", 393, 401, 415, 420, 438], "ζ = 1/2*": [30, 32, 42, 50, 51, 56, 65, 67, 68, 71, 77, 78, 79, 83, 83, "…", 393, 401, 412, 417, 439], "ζ = 1": [31, 35, 44, 48, 50, 56, 60, 62, 68, 74, 75, 78, 80, 80, 83, 83, "…", 399, 401, 401, 411, 441]}, "(0, ζ, 0)": {"ζ = 0": [0, 0, 0, 56, 61, 62, 65, 69, 69, 75, 76, 77, 77, 80, 82, 83, 85, "…", 395, 400, 401, 415, 438], "ζ = 1/2*": [16, 24, 38, 48, 53, 59, 63, 66, 66, 72, 76, 79, 79, 81, 83, 84, "…", 397, 401, 401, 413, 439], "ζ = 1": [31, 35, 44, 48, 50, 56, 60, 62, 68, 74, 75, 78, 80, 80, 83, 83, "…", 399, 401, 401, 411, 441]}, "(0, 0, ζ)": {"ζ = 0": [0, 0, 0, 56, 61, 62, 65, 69, 69, 75, 76, 77, 77, 80, 82, 83, 85, 87, "…", 393, 401, 406, 415, 438], "ζ = 1/4*": [33, 36, 63, 64, 67, 68, 69, 73, 75, 75, 78, 78, 79, 83, 83, "…", 396, 404, 404, 414, 431], "ζ = 1/2": [58, 58, 65, 65, 72, 72, 76, 76, 78, 78, 79, 79, 80, 80, 85, 85, 87, 87, 90, 90, 92, 92, 95, 95, 98, 98, 100, 100, 102, 102, "…", 385, 385, 385, 385, 400, 400, 401, 401, 421, 421]}}, "density_of_states": {"bin_width_cm-1": 25, "percent_of_modes": [0, 1, 6, 14, 10, 7, 7, 6, 5, 6, 3, 6, 6, 8, 7, 5, 2, 1]}, "mean_frequency_cm-1": 215, "mean_frequency_by_element_cm-1": {"Mn": 131, "Ga": 181, "S": 253}, "debye_temperature_of_the_mean_frequency_K": 412, "widest_gap_cm-1": 10, "branch_groups": [{"branches": 78, "range_cm-1": [0, 261], "kinetic_energy_percent": {"S": 44, "Ga": 33, "Mn": 23}}, {"branches": 48, "range_cm-1": [271, 441], "kinetic_energy_percent": {"S": 78, "Ga": 22}}], "zero_point_energy_meV_per_atom": 40.0, "vibrational_free_energy_meV_per_atom": {"50 K": 40, "100 K": 36, "200 K": 21, "298 K": -5, "600 K": -125, "1000 K": -343}, "vibrational_entropy_J_per_K_mol_atoms": {"50 K": 2.9, "100 K": 9.3, "200 K": 20.8, "298 K": 29.3, "600 K": 45.8, "1000 K": 58.3}, "isochoric_heat_capacity_J_per_K_mol_atoms": {"50 K": 5.9, "100 K": 12.9, "200 K": 20.0, "298 K": 22.4, "600 K": 24.3, "1000 K": 24.7}, "isochoric_specific_heat_at_298_K_J_per_g_K": 0.486, "mean_on_site_force_constant_N_per_m": {"Mn": 68, "Ga": 183, "S": 141}, "rms_displacement_along_one_axis_at_298_K_Å": {"Mn": 0.121, "Ga": 0.096, "S": 0.101}, "rms_displacement_along_one_axis_at_0_K_Å": {"Mn": 0.054, "Ga": 0.044, "S": 0.053}, "rms_displacement_by_axis_at_298_K_Å": {"Mn": {"a": 0.127, "b": 0.118, "c": 0.114}, "Ga": {"a": 0.101, "b": 0.094, "c": 0.092}, "S": {"a": 0.106, "b": 0.101, "c": 0.096}}}, "structure": {"cell": {"a": 12.857, "b": 22.582, "c": 6.398, "beta": 108.42}, "sites": [["Mn", "4e", 0, 0.0442, 0.25], ["Mn", "4e", 0, 0.2184, 0.25], ["Mn", "4e", 0, 0.8703, 0.25], ["Ga", "8f", 0.186, 0.2992, 0.8545], ["Ga", "8f", 0.2101, 0.3744, 0.3834], ["Ga", "8f", 0.2145, 0.4596, 0.8849], ["S", "8f", 0.106, 0.0441, 0.9803], ["S", "8f", 0.1077, 0.1325, 0.4813], ["S", "8f", 0.117, 0.3014, 0.4882], ["S", "8f", 0.1293, 0.3819, 1.0024], ["S", "8f", 0.1278, 0.2165, 0.9965], ["S", "8f", 0.138, 0.4592, 0.5021]], "relaxed_in": "r²SCAN", "starting_structure": "a measured one from the Crystallography Open Database"}, "ground_state": {"method": "r²SCAN", "program": "dft", "energy_above_hull_meV_per_atom": 14, "magnetic_order": "antiferromagnetic"}, "notes_on_the_results": {"notes": ["The optical frequencies at Γ are without the shift of the longitudinal modes, which takes none above the highest.", "The zone's boundary is listed only where a wave doubles the cell. The softest mode there has 45% of its kinetic energy on Ga, 40% on S and 15% on Mn.", "The forces are those of its calculated antiferromagnetic order at 0 K.", "The remaining notes are on the crystal's structure and ground state.", "The crystal lies 14 meV per atom above another structure of this formula, one from the Materials Project in space group I-4.", "Without a U, the gap in r²SCAN of a compound with moments on an open d shell can be several times too narrow."]}, "run_times": {"this_property": ["r²SCAN single point, 290 runs (spin-polarised): from 87 s (84 atoms, 16 k-points) to 9.5 min (168 atoms, 8 k-points) on 16 vCPUs (Intel Xeon), summing to 23 h.", "PBEsol+U single point, 2 runs (84 atoms, spin-polarised): 67 s (8 k-points) and 1.8 min (24 k-points) on 16 vCPUs (Intel Xeon).", "PBEsol+U relaxation (84 atoms, 8 k-points, spin-polarised, 5 steps): 73 s on 16 vCPUs (Intel Xeon).", "PBEsol+U single point with band energies, 2 runs (84 atoms, 24 k-points, spin-polarised): 5.0 min (bands at 27 k-points) and 12 min (bands at 55 k-points) on 16 vCPUs (Intel Xeon).", "PBEsol+U DFPT permittivity and Born charges with their ground state (84 atoms, 10 k-points, further k-points of its own for the field's response, spin-polarised): 50 min on 16 vCPUs (Intel Xeon).", "phonopy, phonon spectrum and thermal properties from given force constants (42 atoms): 19 s on 4 vCPUs (AMD EPYC).", "phonopy, phonon density of states from given force constants (42 atoms): 7 s on 4 vCPUs (AMD EPYC).", "phonopy, phonon dispersion from given force constants (42 atoms): 2 s on 4 vCPUs (AMD EPYC).", "Together these used 383 vCPU-hours."]}}